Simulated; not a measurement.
{"formula": "FeCo4Ga", "space_group": "C2/m", "property": "electric field gradients and quadrupole couplings", "method": {"name": "r²SCAN", "program": "dft", "known_error": "In our tests on 74 crystals, none a known magnet or with a U, 83 quadrupole couplings lay typically 10% from the measured ones, but small ones can be far off, and in four salts with nearly degenerate d orbitals Fe's Mössbauer splittings were mostly 1.6 to 3 times too large."}, "notes": ["The gradients are for atoms at rest. Vzz is the tensor's principal value of largest size. A coupling is the size of eQVzz/h, for the isotope's tabulated quadrupole moment Q (Stone, IAEA, INDC(NDS)-0833, 2021). A site's number counts its element's sites in the structure's order.", "The gradients are those of the magnetic state, whose order, uneven filling of the orbitals or slight distortion can give a site a gradient or an asymmetry that the structure's symmetry forbids. Where it makes a site's atoms differ, the largest is given. An NQR line leaves out the hyperfine field of that order, which would split it.", "The remaining notes are on the crystal's structure and ground state.", "r²SCAN puts the magnetic metals Cr, Fe and Co too low in energy beside many of their compounds, so one that has been made can seem unstable, most of all where that element is among its competing phases.", "r²SCAN can give a metal moments that are too large, or that the real one lacks, and can choose the wrong order."], "caution": "Some of these results are doubtful; see the notes after them.", "values": {"sites": {"Fe": {"Vzz_1e21_V_per_m2": 2.18, "asymmetry": 0.35}, "Co1": {"Vzz_1e21_V_per_m2": 1.79, "asymmetry": 0.75, "isotope": "59Co", "quadrupole_coupling_size_MHz": 18.2, "highest_NQR_line_MHz": 3.67}, "Co2": {"Vzz_1e21_V_per_m2": -1.28, "asymmetry": 0.92, "isotope": "59Co", "quadrupole_coupling_size_MHz": 13.0, "highest_NQR_line_MHz": 2.54}, "Ga": {"Vzz_1e21_V_per_m2": 3.05, "asymmetry": 0.32, "Vzz_axis": "along b", "isotope": "69Ga", "quadrupole_coupling_size_MHz": 12.6, "highest_NQR_line_MHz": 6.42}}}, "structure": {"cell": {"a": 8.962, "b": 2.889, "c": 5.592, "beta": 107.95}, "sites": [["Fe", "2a", 0, 0, 0], ["Co", "4i", 0.3296, 0, 0.1577], ["Co", "4i", 0.3293, 0, 0.6694], ["Ga", "2c", 0, 0, 0.5]], "relaxed_in": "r²SCAN", "starting_structure": "a calculated one from the Alexandria database"}, "ground_state": {"method": "r²SCAN", "program": "dft", "energy_above_hull_meV_per_atom": 55, "magnetic_order": "ferromagnetic"}, "notes_on_the_results": {"notes": ["By Löwdin's projections, Ga's p orbital along the axis of Vzz holds 0.83 electrons, and the two across it 1.03 each on average. These counts move charge from anions to cations, so they compare only between sites with like neighbours, and to about 0.03 electron. In our tests an imbalance of under 0.2 electron followed the gradient poorly.", "At Fe, Co1 and Co2, a coarser mesh of k-points may change the gradient by up to a quarter, or by 0.04 × 10²¹ V/m² where it is small.", "Where the asymmetry is near 1, Vzz's sign and axis say little."]}, "run_times": {"this_property": ["r²SCAN single point with electric field gradients, 2 runs (6 atoms, spin-polarised): 75 s (2,940 k-points) and 2.5 min (6,075 k-points) on 16 vCPUs (AMD EPYC).", "r²SCAN single point (6 atoms, 1,600 k-points, spin-polarised): 62 s on 16 vCPUs (AMD EPYC).", "Together these used 77 vCPU-minutes."]}}